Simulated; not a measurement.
{"formula": "Ba2SrAl2Sb4", "space_group": "C2/m", "property": "electric field gradients and quadrupole couplings", "method": {"name": "r²SCAN+rVV10", "program": "dft", "known_error": "In our tests on 74 crystals, 83 quadrupole couplings of various elements lay typically 10% from the measured ones, and within 25% four times in five, though small ones can be far off."}, "notes": ["The gradients are for atoms at rest. Vzz is the tensor's principal value of largest size. A coupling is the size of eQVzz/h, for the isotope's tabulated quadrupole moment Q (Stone, IAEA, INDC(NDS)-0833, 2021). A site's number counts its element's sites in the structure's order.", "Spin–orbit coupling is left out, which can move the gradients at and beside Sb. In our tests it moved some heavy elements' by next to nothing, and Bi's in Bi₂Se₃ by over half."], "caution": "Some of these results are doubtful; see the notes after them.", "values": {"sites": {"Ba": {"Vzz_1e21_V_per_m2": -1.15, "asymmetry": 0.8, "isotope": "137Ba", "quadrupole_coupling_size_MHz": 6.58, "highest_NQR_line_MHz": 3.63}, "Sr": {"Vzz_1e21_V_per_m2": 5.72, "asymmetry": 0.04, "isotope": "87Sr", "quadrupole_coupling_size_MHz": 42.2, "highest_NQR_line_MHz": 7.03}, "Al": {"Vzz_1e21_V_per_m2": -1.4, "asymmetry": 0.06, "isotope": "27Al", "quadrupole_coupling_size_MHz": 4.96, "highest_NQR_line_MHz": 1.49}, "Sb1": {"Vzz_1e21_V_per_m2": -10.1, "asymmetry": 0.84, "Vzz_axis": "at 67° to its shortest bond (to Al)", "isotope": "121Sb", "quadrupole_coupling_size_MHz": 133, "highest_NQR_line_MHz": 36.1}, "Sb2": {"Vzz_1e21_V_per_m2": 22.8, "asymmetry": 0.17, "Vzz_axis": "towards a neighbouring Al", "isotope": "121Sb", "quadrupole_coupling_size_MHz": 299, "highest_NQR_line_MHz": 89.3}}}, "structure": {"cell": {"a": 17.129, "b": 4.473, "c": 8.34, "beta": 109.81}, "sites": [["Ba", "4i", 0.1258, 0, 0.5483], ["Sr", "2a", 0, 0, 0], ["Al", "4i", 0.3299, 0, 0.024], ["Sb", "4i", 0.2117, 0, 0.1875], ["Sb", "4i", 0.4753, 0, 0.2663]], "relaxed_in": "r²SCAN+rVV10", "starting_structure": "a calculated one from the Alexandria database"}, "ground_state": {"method": "r²SCAN+rVV10", "program": "dft", "energy_above_hull_meV_per_atom": 15, "magnetic_order": "none"}, "notes_on_the_results": {"notes": ["By Löwdin's projections, Sb1's p orbital along the axis of Vzz holds 1.33 electrons, and the two across it 1.23 each on average; Sb2's p orbital along the axis of Vzz holds 1.11 electrons, and the two across it 1.37 each on average. These counts move charge from anions to cations, so they compare only between sites with like neighbours, and to about 0.03 electron. In our tests such counts followed large changes of a gradient, but not always those of about 10%.", "Where the asymmetry is near 1, Vzz's sign and axis say little.", "The remaining notes are on the crystal's structure and ground state.", "In r²SCAN+rVV10, a gap as narrow as this crystal's is often half the real one, or less."]}, "run_times": {"this_property": ["r²SCAN+rVV10 single point with electric field gradients (9 atoms, 360 k-points): 13 s on 16 vCPUs (AMD EPYC).", "r²SCAN+rVV10 single point (9 atoms, 360 k-points): 23 s on 16 vCPUs (AMD EPYC).", "Together these used 9.6 vCPU-minutes."]}}